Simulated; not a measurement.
{"reaction": "Zr(vinyl)4 → ZrH(vinyl)3 + C2H2", "what": "β-Hydride elimination from vinyl in tetravinylzirconium, in the gas", "ligands": {"vinyl": "vinyl"}, "about": "Each species is calculated as one uncharged molecule in vacuum, in its lowest form found, whatever its form in a real solid, liquid or vapour. Molecules are chosen to fill series, and some have never been made.", "series": ["β-Hydride elimination from vinyl in M(vinyl)4, in the gas", "β-Hydride elimination from X in ZrX4, in the gas", "β-Hydride elimination from vinyl in Zr(vinyl)Z3, in the gas"], "method": {"program": "The DFT code, in Gaussian basis sets, with all electrons and scalar relativity (X2C).", "structures": "Shapes, conformers and spins were searched with the learned potential OrbMol-v2. The lowest few of each spin were then relaxed in PBE0-D3(BJ), which also gave the harmonic vibrations. That used x2c-TZVPPall on C and H, and the energies' basis on other atoms.", "energies": "Single points on those structures, each with a search for lower electronic states, in x2c-TZVPPall (quadruple zeta from K on) with added diffuse functions, and with no counterpoise correction. Open shells are unrestricted, and so is a singlet where that lowers it. Each species has the spin that is lowest in ωB97M-V, which is the main method. ωB97M(2) is a double hybrid.", "CCSD(T)": "On restricted Hartree–Fock orbitals, in x2c-TZVPPall, plus MP2's change on going to x2c-QZVPPall with added diffuse functions. Hf to Hg instead have cc-pwCVTZ-PP and cc-pwCVQZ-PP, with core potentials. The valence is correlated, with any shells just under it, and the rest is frozen. It isn't extrapolated to a complete basis.", "thermal_terms": "An ideal gas at 1 bar, of rigid rotors with PBE0-D3(BJ)'s unscaled harmonic vibrations. The entropy of modes under about 100 cm⁻¹ is damped by Grimme's formula. Only one conformer counts, so entropies and free energies of floppy molecules are rough. All the methods share these terms, and the spin–orbit shift.", "charges_and_bond_orders": "Intrinsic charges and spin populations come from the DFT code's own form of intrinsic atomic orbitals, and bond orders are Wiberg–Mayer indices in similar orbitals.", "spin_orbit_coupling": "Its shift is that of self-consistent two-component PBE0, in a triple-zeta basis with spin–orbit core potentials on heavy atoms. A light degenerate radical has its first-order lowering instead, and a free F, Cl or Br atom has its hydride's shift plus that lowering (an atom's from the DFT code's built-in PBE atom)."}, "check_against_measurements": "This kind of step is unchecked, as the check had no such case. On 16 measured enthalpies of reductive elimination (of H2, CH4, SiH4 or a halogen, mostly from groups 13 and 14), ωB97M-V is off by a mean of 11 kJ/mol (3.7%), and passes the marks that were set beforehand.", "check_of_the_search": "Of 139 random reactions that were searched again, with 2.5 times the effort and other random starts, 0 of 263 species and 2 of 32 saddles came out over 4 kJ/mol lower. The largest fall in a barrier was 41 kJ/mol (13%). The reaction enthalpies moved by a mean of 0.1 kJ/mol (0.04%). That leaves out 1 whose repeat hadn't ended.", "products_less_reactants": {"enthalpy_at_298_K_kJ_per_mol": {"ωB97M-V": 170.7, "PBE0-D3(BJ)": 186.6, "r²SCAN-D4": 186.3, "ωB97M(2)": 165.6, "CCSD(T)": 166.8}, "agreement": "The 5 values agree on its sign. They span 21 kJ/mol, or 12% of ωB97M-V's.", "its_parts_kJ_per_mol": {"ωB97M-V electronic energy": 188.2, "spin–orbit shift": 0.0, "PBE0-D3(BJ) zero-point energy": -16.6, "heating to 298 K": -0.9}, "PBE0-D3(BJ)_entropy_at_298_K_J_per_mol_K": 119, "ωB97M-V_Gibbs_energy_at_1_bar_kJ_per_mol": {"298 K": 135, "500 K": 109, "700 K": 83}, "D3(BJ)_dispersion's_part_of_PBE0's_value_kJ_per_mol": 11.7}, "barrier": {"path": "One step, in the reactant's spin, in which a hydrogen moves from the ligand's β carbon to the centre, through a four-membered ring. No other mechanism was searched, and one may be faster.", "search": "It's the lowest found in 48 tries with the learned potential OrbMol-v2, refined in ωB97M-V. It was followed downhill to both sides in ωB97M-V too.", "check_against_measurements": "This reaction counts as unchecked, as the check had too few cases like it. A check on 9 measured activation energies (of β-hydride elimination from alkyls of B, Al and Ga, and of the decay of SiH4, Si2H6 and GeH4) missed its marks, as only 5 gave a saddle in PBE0. With ωB97M-V added for such saddles, 9 of the same cases give one, and ωB97M-V is off by a mean of 10 kJ/mol (6.3%), and most on Si2H6, whose saddle lies under its products. Its changes between like molecules are 83% off, and too few are clear for a verdict.", "notes": ["PBE0-D3(BJ) gave no saddle here that could be followed down to both sides, so for this barrier the structures and vibrations of the saddle and the reactants are ωB97M-V's.", "In enthalpy the saddle lies below the separate products, so parting those takes more than this barrier."], "from_the_separate_reactants_to_the_saddle_without_tunnelling": {"enthalpy_at_298_K_kJ_per_mol": {"ωB97M-V": 152.9, "PBE0-D3(BJ)": 164.0, "r²SCAN-D4": 160.7, "ωB97M(2)": 152.2, "CCSD(T)": 153.4}, "agreement": "The 5 values agree on its sign. They span 12 kJ/mol, or 8% of ωB97M-V's.", "its_parts_kJ_per_mol": {"ωB97M-V electronic energy": 169.6, "spin–orbit shift": 0.0, "ωB97M-V zero-point energy": -14.3, "heating to 298 K": -2.5}, "ωB97M-V_entropy_at_298_K_J_per_mol_K": -17, "ωB97M-V_Gibbs_energy_at_1_bar_kJ_per_mol": {"298 K": 158, "500 K": 160, "700 K": 160}, "D3(BJ)_dispersion's_part_of_PBE0's_value_kJ_per_mol": -3.3}, "saddle_in_ωB97M-V_with_PBE0's_charges_and_orders": {"imaginary_wavenumber_cm⁻¹": 173, "breaking": [{"bond": "C–H", "length_Å": 2.039, "order": 0.14}, {"bond": "Zr–C", "length_Å": 2.515, "order": 0.29}], "forming": [{"bond": "Zr–H", "length_Å": 1.867, "order": 0.64}], "moving_hydrogen's_intrinsic_charge_e": -0.23, "centre's_intrinsic_charge_e": 1.11, "atoms_Å": "Zr 0.000 0.000 0.000; C -1.209 2.220 0.673; C -0.025 1.877 1.175; H -1.786 3.108 0.914; H -1.730 1.593 -0.078; H 0.440 2.522 1.911; C 0.414 1.058 -2.414; C 1.305 1.374 -1.653; H -1.011 -0.127 -1.564; H -0.227 0.927 -3.251; H 2.165 1.756 -1.155; C 1.490 -2.025 -0.724; C 1.892 -1.137 0.183; H 2.034 -2.901 -1.064; H 0.512 -1.934 -1.238; H 2.855 -1.274 0.661; C -1.153 -1.342 1.849; C -1.675 -1.273 0.632; H -0.203 -0.822 2.105; H -1.537 -1.871 2.715; H -2.598 -1.781 0.391"}}, "rates": {"method": "Transition-state theory for this one path, with no tunnelling or recrossing. It's capped where the step or its reverse would outrun the collisions of hard spheres 5 Å across. It's the forward rate alone, in the high-pressure limit, so a small molecule at a reactor's pressure can be far slower, and a surface far faster. The rates aren't checked against measurements, and an error of 10 kJ/mol changes one 8-fold at 300 °C. The methods share their entropies, whose error can be tenfold too, and isn't in the spread.", "200 °C": {"log10_of_the_rate_per_s": {"ωB97M-V": -4.6, "PBE0-D3(BJ)": -5.8, "r²SCAN-D4": -5.5, "ωB97M(2)": -4.5, "CCSD(T)": -4.7}, "spread_across_methods_in_powers_of_ten": 1.3, "in_ωB97M-V": {"set_by": "the saddle", "ΔH_kJ_per_mol": 153, "log10_of_the_prefactor_of_exp(−ΔH/RT)_per_s": 12.3}}, "300 °C": {"log10_of_the_rate_per_s": {"ωB97M-V": -1.5, "PBE0-D3(BJ)": -2.5, "r²SCAN-D4": -2.2, "ωB97M(2)": -1.4, "CCSD(T)": -1.5}, "spread_across_methods_in_powers_of_ten": 1.1, "in_ωB97M-V": {"set_by": "the saddle", "ΔH_kJ_per_mol": 153, "log10_of_the_prefactor_of_exp(−ΔH/RT)_per_s": 12.5}}, "400 °C": {"log10_of_the_rate_per_s": {"ωB97M-V": 0.7, "PBE0-D3(BJ)": -0.2, "r²SCAN-D4": 0.1, "ωB97M(2)": 0.8, "CCSD(T)": 0.7}, "spread_across_methods_in_powers_of_ten": 0.9, "in_ωB97M-V": {"set_by": "the saddle", "ΔH_kJ_per_mol": 154, "log10_of_the_prefactor_of_exp(−ΔH/RT)_per_s": 12.6}}}, "species": [{"species": "Zr(vinyl)4", "name": "tetravinylzirconium", "formula": "C8H12Zr", "spin": "singlet", "starts_relaxed": {"by the learned potential": 52, "by DFT, until clearly higher": 3}, "in_PBE0-D3(BJ)": {"bonds_to_the_centre": [{"ligand": "vinyl", "count": 4, "distances_Å": {"Zr–C": 2.191}, "bond_order": 0.84, "relaxed_force_constant_N_per_m": 173, "ligand's_intrinsic_charge_e": -0.32}], "angles_degrees": {"C–Zr–C": [107, 110, 111]}, "centre's_charge_e": {"intrinsic": 1.28, "Bader": 2.23}, "dipole_moment_D": 0.01, "highest_filled_level_eV": -7.09, "orbital_gap_eV": 5.92, "zero_point_energy_kJ_per_mol": 425.7, "entropy_at_298_K_J_per_mol_K": 493, "strongest_harmonic_infrared_bands_[cm⁻¹,km/mol]": [[546, 288], [970, 130], [1042, 70], [1436, 60], [3119, 124]], "atoms_Å": "Zr 0.000 0.000 0.000; C -0.226 2.507 1.093; C 0.504 1.480 1.535; H -0.915 2.402 0.243; H -0.221 3.513 1.511; H 1.167 1.634 2.383; C -0.164 -0.172 -2.738; C 0.368 0.808 -2.004; H -0.527 -1.103 -2.281; H -0.285 -0.158 -3.821; H 0.720 1.706 -2.506; C 2.457 -1.217 0.199; C 1.250 -1.787 0.219; H 2.586 -0.143 0.002; H 3.404 -1.732 0.363; H 1.178 -2.854 0.412; C -2.055 -1.125 1.432; C -2.118 -0.502 0.253; H -1.123 -1.168 2.013; H -2.883 -1.633 1.926; H -3.066 -0.485 -0.280"}}, {"species": "ZrH(vinyl)3", "name": "hydridotrivinylzirconium", "formula": "C6H10Zr", "spin": "singlet", "starts_relaxed": {"by the learned potential": 48, "by DFT, until clearly higher": 2}, "in_PBE0-D3(BJ)": {"bonds_to_the_centre": [{"ligand": "H", "count": 1, "distances_Å": {"Zr–H": 1.888}, "bond_order": 0.75, "relaxed_force_constant_N_per_m": 139, "ligand's_intrinsic_charge_e": -0.34}, {"ligand": "vinyl", "count": 3, "distances_Å": {"Zr–C": 2.175}, "bond_order": 0.81, "relaxed_force_constant_N_per_m": 220, "ligand's_intrinsic_charge_e": -0.26}], "angles_degrees": {"C–Zr–C": [102], "C–Zr–H": [116]}, "centre's_charge_e": {"intrinsic": 1.12, "Bader": 2.14}, "dipole_moment_D": 0.18, "highest_filled_level_eV": -7.11, "orbital_gap_eV": 6.04, "zero_point_energy_kJ_per_mol": 337.6, "entropy_at_298_K_J_per_mol_K": 413, "strongest_harmonic_infrared_bands_[cm⁻¹,km/mol]": [[552, 127], [753, 159], [967, 93], [1051, 70], [1553, 282]], "atoms_Å": "Zr 0.000 0.000 0.000; H 1.470 0.677 -0.974; C 1.493 -1.983 0.391; C 0.267 -1.960 0.903; H 2.246 -2.765 0.475; H 1.890 -1.130 -0.220; H -0.124 -2.779 1.494; C 0.305 2.059 1.408; C -0.660 1.192 1.696; H 0.999 1.899 0.541; H 0.555 2.986 1.921; H -1.334 1.338 2.530; C -1.217 0.191 -2.191; C -1.849 -0.264 -1.114; H -0.139 0.497 -2.152; H -1.609 0.327 -3.197; H -2.890 -0.562 -1.141"}}, {"species": "C2H2", "name": "acetylene", "formula": "C2H2", "smiles": "C#C", "spin": "singlet"}], "run_times": ["search over shapes, conformers and spins, with the learned potential OrbMol-v2, 3 runs (4 to 21 atoms): 14 to 543 s each on 4 vCPUs (AMD EPYC).", "PBE0-D3(BJ) relaxations and vibrations, in the DFT code, 2 runs (17 to 21 atoms): 284 to 313 s each on 8 vCPUs (AMD EPYC).", "single points in four functionals, with PBE0's charges and bond orders, in the DFT code, 4 runs (17 to 21 atoms): 112 to 211 s each on 8 vCPUs (AMD EPYC).", "PBE0-D3(BJ) relaxations and vibrations, in the DFT code (4 atoms): 8 s on 4 vCPUs (AMD EPYC).", "single points in four functionals, with PBE0's charges and bond orders, in the DFT code (4 atoms): 18 s on 4 vCPUs (AMD EPYC).", "PBE0 single points without and with spin–orbit coupling, in the DFT code, 3 runs (21 atoms): 15 to 20 s each on 8 vCPUs (AMD EPYC).", "CCSD(T) in a triple-zeta basis, and MP2 in a quadruple-zeta one, in the DFT code, 3 runs (21 atoms): 523 to 574 s each on 32 vCPUs (AMD EPYC, Intel Xeon).", "PBE0 single points without and with spin–orbit coupling, in the DFT code, 2 runs (4 to 17 atoms): 5 to 15 s each on 4 vCPUs (AMD EPYC).", "CCSD(T) in a triple-zeta basis, and MP2 in a quadruple-zeta one, in the DFT code (17 atoms): 238 s on 16 vCPUs (AMD EPYC).", "CCSD(T) in a triple-zeta basis, and MP2 in a quadruple-zeta one, in the DFT code (4 atoms): 8 s on 4 vCPUs (AMD EPYC).", "search for the saddle point, with the learned potential OrbMol-v2 (21 atoms): 872 s on 4 vCPUs (AMD EPYC).", "PBE0-D3(BJ) saddle search and vibrations, in the DFT code (21 atoms): 1,966 s on 8 vCPUs (AMD EPYC).", "ωB97M-V saddle search, relaxations and vibrations, in the DFT code (21 atoms): 1,176 s on 16 vCPUs (AMD EPYC)."]}